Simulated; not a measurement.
{"formula": "BaSe", "space_group": "Fm-3m", "property": "the electronic permittivity and Born charges in a chosen functional, on the same structure", "method": {"name": "the electrons' response, starting from the crystal as relaxed in r²SCAN+rVV10", "program": "our DFT code", "settings": {"functional": "hse06"}, "run_in": "HSE06", "as_run": ["Our DFT code calculated the response to a field by perturbation theory in HSE06, on the structure from r²SCAN+rVV10."], "by_quantity": ["birefringence: HSE06, on the structure from r²SCAN+rVV10, of the electrons alone, at long wavelengths; in size", "electronic permittivity: HSE06, on the structure from r²SCAN+rVV10", "refractive index: HSE06, on the structure from r²SCAN+rVV10, of the electrons alone, at long wavelengths"], "in_general": "Perturbation theory in the chosen functional, with no U, gives the electrons' response to a uniform field, with local fields and exchange and correlation. The structure and magnetic order stay the ground state's, so a difference between functionals is the electrons' alone. Against about 20 crystals' measurements, the mean permittivity in PBEsol was typically 10% high, in r²SCAN 4% high and in HSE06 2% off, more at narrow gaps. Our DFT code, or in a repeat VASP, gives the permittivity and the Born charges, and our own scripts impose the crystal's symmetry and the charges' sum rule, and take square roots for the indices."}, "notes": ["Our DFT code calculated the response to a field by perturbation theory in HSE06, on the structure from r²SCAN+rVV10."], "values": {"electronic_permittivity_in_HSE06": 4.7, "refractive_index_in_HSE06": 2.168, "birefringence_in_HSE06": 0}, "structure": {"cell": {"a": 6.608}, "sites": [["Ba", "4a", 0, 0, 0], ["Se", "4b", 0.5, 0.5, 0.5]], "relaxed_in": "r²SCAN+rVV10", "starting_structure": "a measured one from the Crystallography Open Database"}, "notes_on_the_results": {"notes": ["Electronic permittivity ε∞, with the ions held: 4.70. Well below the gap and above the vibrations, the mean gives a refractive index of 2.168.", "Born charges in e, as means over directions: Ba +2.53, Se −2.53."]}, "run_times": {"this_calculation": ["Our DFT code, HSE06 single point (2 atoms, 4×4×4 k-mesh): 5 s on 16 vCPUs (Intel Xeon).", "Our DFT code, HSE06 DFPT permittivity and Born charges with their ground state (2 atoms, 4×4×4 k-mesh, 6×6×6 k-mesh for the field's response in a reduced basis, 3×3×3 k-mesh for the exact exchange in that response): 29 s on 16 vCPUs (Intel Xeon).", "Together these used 9.1 vCPU-minutes."]}}